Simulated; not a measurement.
{"formula": "MgCo3P8O24", "space_group": "C2", "property": "refractive index and optical absorption", "method": {"name": "r²SCAN+U by independent particles, moved to HSE06's gap, without excitons, local fields, phonons or spin–orbit coupling", "program": "dft", "known_error": "We have no test on magnets, and in our tests on 54 other crystals with direct gaps over 1.2 eV, it missed the refractive index measured below the gap by 3% on average."}, "notes": ["In a magnet one shift for all transitions is crude, and those within an ion's own shell, which colour many such crystals, are missing.", "The onsets share the error of HSE06's gap. In our tests on 44 magnetic insulators of 3d metals, HSE06 missed the measured gap, mostly an edge of absorption, by 0.7 eV on average, and was usually too wide.", "The remaining notes are on the crystal's structure and ground state.", "In our tests on oxides, the gap in r²SCAN with a U missed measured ones by 0.5 eV on average, and was about as often too wide as too narrow.", "r²SCAN+U can choose the wrong magnetic order, or give one to a crystal that really has none."], "structure": {"cell": {"a": 11.792, "b": 8.285, "c": 10.01, "beta": 119.03}, "sites": [["Mg", "2a", 0, 0.0053, 0], ["Co", "2b", 0, 0.8988, 0.5], ["Co", "4c", 0.2494, 0.203, 0.2497], ["P", "4c", 0.0089, 0.6919, 0.2272], ["P", "4c", 0.0099, 0.2155, 0.7281], ["P", "4c", 0.1963, 0.4629, 0.4457], ["P", "4c", 0.1976, 0.4446, 0.9469], ["O", "4c", 0.0288, 0.834, 0.1539], ["O", "4c", 0.0312, 0.0748, 0.6544], ["O", "4c", 0.0462, 0.193, 0.1659], ["O", "4c", 0.0476, 0.7113, 0.6666], ["O", "4c", 0.0757, 0.346, 0.3997], ["O", "4c", 0.0773, 0.5623, 0.9013], ["O", "4c", 0.1438, 0.5989, 0.316], ["O", "4c", 0.1447, 0.309, 0.8171], ["O", "4c", 0.1993, 0.0329, 0.0716], ["O", "4c", 0.2016, 0.8726, 0.5733], ["O", "4c", 0.2332, 0.3763, 0.0979], ["O", "4c", 0.233, 0.5307, 0.5971]], "relaxed_in": "r²SCAN+U (U = 2.3 eV on Co)", "starting_structure": "a guess, made by putting other elements into another crystal's structure, and relaxing or resizing it with learned potentials"}, "values": {"refractive_index_at_long_wavelengths": 1.62, "electronic_permittivity": 2.64, "refractive_index_at_589_nm": 1.64, "refractive_index_at_589_nm_by_polarisation": {"nearly perpendicular to the bc plane": 1.62, "along b": 1.63, "at 9° from c": 1.65}, "birefringence_at_long_wavelengths": 0.028, "birefringence_at_589_nm": 0.029, "abbe_number": 73, "onset_of_direct_absorption_at_1_per_μm_eV": 5.64, "onset_above_band_gap_eV": 0.7, "onset_of_direct_absorption_at_10_per_μm_eV": 8.69, "direct_absorption_at_589_nm_per_μm": 0, "efficiency_of_an_ideal_solar_cell_0.5_μm_thick_by_direct_absorption_percent": 0.0}, "ground_state": {"method": "r²SCAN+U", "program": "dft", "energy_above_hull_meV_per_atom": 0, "magnetic_order": "antiferromagnetic"}, "notes_on_the_results": {"notes": ["Every transition is moved up by 1.14 eV, which makes the least direct gap 4.95 eV, as in HSE06. That is also its band gap, to within 0.02 eV.", "The transition across r²SCAN+U's least direct gap is forbidden or nearly so: its Kane energy 2|p|²/m is under 0.01 eV. No transition at that point up to 3.0 eV higher has a mean Kane energy of 1 eV.", "Direct absorption that is under 1 per μm, but can still matter in a thick piece, begins at the least direct gap of 4.95 eV.", "Some polarisation reaches 1 per μm at 5.03 eV, and each has done so by 5.64 eV. But they don't all reach it at once until 6.14 eV.", "Up to 12 eV, the mean ε₂, smoothed, has peaks of 0.35 at 7.0 eV and 3.5 at 11.3 eV."]}, "run_times": {"this_property": ["HSE06 single point with band energies (72 atoms, 8 k-points, bands at 4 k-points, spin-polarised): 1.7 min on 32 vCPUs (AMD EPYC).", "r²SCAN+U single point with independent-particle optics, 2 runs (72 atoms, 60 k-points, spin-polarised): 18 min (1 k-point for the optics, 145 empty bands) and 1.7 h (223 empty bands) on 16 vCPUs (AMD EPYC).", "Together these used 32 vCPU-hours."]}}